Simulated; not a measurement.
{"formula": "KRuF6", "space_group": "R-3m", "property": "altermagnetism and spin splitting", "method": {"name": "r²SCAN", "program": "dft", "known_error": "Its classing of a given order agreed with a second analysis for all 137 antiferromagnets in our tests, so it is as sure as the calculated order and structure."}, "notes": ["In the calculated order, spins are opposed in all of the Ru–Ru pairs at 4.98 Å and in none at 6.52 Å. The real crystal's pattern can be another.", "The remaining notes are on the crystal's structure and ground state.", "r²SCAN can choose the wrong magnetic order, or give one to a crystal that really has none."], "caution": "The crystal's structure or ground state is in some doubt; see the notes after the results.", "values": {"is_altermagnet": false, "largest_spin_moment_within_a_sphere_μB": 1.62}, "structure": {"cell": {"a": 7.52, "c": 7.303}, "sites": [["K", "3a", 0, 0, 0], ["Ru", "3b", 0, 0, 0.5], ["F", "18h", 0.1155, 0.8845, 0.6515]], "relaxed_in": "r²SCAN", "starting_structure": "a calculated one from the Materials Project"}, "ground_state": {"method": "r²SCAN", "program": "dft", "energy_above_hull_meV_per_atom": 0, "magnetic_order": "antiferromagnetic"}, "notes_on_the_results": {"notes": ["It isn't an altermagnet, since a translation takes one spin's atoms to the other's, which makes the two spins' bands the same at every k-point. None of the orders that were searched is one.", "The remaining notes are on the crystal's structure and ground state.", "Without a U, the gap in r²SCAN of a compound with moments on an open d shell can be several times too narrow.", "The ground state leaves out spin–orbit coupling, which is strong on Ru, and can change or remove the moments, and with them the order and any gap."]}}